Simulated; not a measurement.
{"material": "amorphous B₂Ti₂O₇ on 4H-SiC", "family": "amorphous insulators on GaN and silicon carbide", "design": {"channel": "4H-SiC", "host": "B", "guest": "Ti", "share": 0.5, "nitrogen": 0}, "what": "one periodic stack of amorphous B₂Ti₂O₇ and 4H-SiC(0001), with two interfaces", "formula": "Ti20B20C120H24O82Si120", "method": "Quenched from the melt with the learned potential PET-MAD, and partly relaxed in r²SCAN with the channel's inner planes held. The barriers use this stack's line-up, HSE06 edges for the channel, and dielectric-dependent PBE0 edges for the vibrating glass. The channel is two mirrored halves, whose backs are capped with hydrogen and face each other across a gap.", "check_against_measurements": {"summary": "Barriers for holes were compared with 18 photoemission values from three groups, mostly of simple oxides on GaN. A change of insulator within one group's values was 0.63 eV off, against 1.03 eV for predicting no change, but among the metal oxides alone it was hardly better than predicting no change. Barriers for electrons failed the same check (1.6 eV off, no better than no change), and oxynitrides, the interface's own dipole and the other properties are unchecked.", "properties": {"barrier for holes": {"bar": "missed, with an error in a change of 0.63 eV, where 0.5 was allowed and predicting no change gives 1.03", "least_change_taken_as_resolved": "0.65 eV"}}, "failed": {"barrier for electrons": "an error in a change of 1.63 eV, against a bar of 0.50 and 1.60 for predicting no change"}}, "known_limit": "Against 12 measured cases on GaN and SiC, ten of this method's conduction edges were within about 0.8 eV, as often high as low. MgO's was about 3 eV too low, and that of an oxide of Al and Ti 1.5 eV too high. So a change in the barrier for electrons between insulators was no better than predicting none.", "caveats": ["By our own rule, a cell is partly crystallised if its cations' strongest Bragg peak is over half a perfect crystal's. Glassy ones have 0.15 to 0.4 of it, and some lie between.", "The hybrid's gaps of these glasses can miss those of real films by about 2 eV either way. Silica's is 9.9 eV against a measured 8.9 (Afanas'ev and Stesmans, 2000), and MgO's barriers on GaN are 2.3 eV for holes and 0.1 for electrons, against a measured 1.2 and 2.8 (Supardan and colleagues, 2019)."], "quench_ps": 14.1, "partly_crystallised": false, "strongest_bragg_peak_of_the_cations": 0.208, "barriers_ev": {"electrons": 0.856, "holes": 2.178}, "r2scan_gap_at_one_k_point_ev": 1.926, "largest_force_left_ev_angstrom": 0.053, "structure_from_learned_potential": {"lattice_angstrom": [[9.228, 5.328, 0.0], [-9.228, 5.328, 0.0], [0.0, 0.0, 48.095]], "sites_fractional": [["Si", 0.0017, 0.5031, 0.5717], ["Si", 0.172, 0.8375, 0.5695], ["Si", 0.9977, 0.9983, 0.5685], ["Si", 0.1692, 0.3299, 0.5701], ["Si", 0.3403, 0.668, 0.5707], ["Si", 0.333, 0.1732, 0.5677], ["Si", 0.5028, 0.5029, 0.569], ["Si", 0.6696, 0.8355, 0.5701], ["Si", 0.496, 0.0011, 0.569], ["Si", 0.6636, 0.3321, 0.5694], ["Si", 0.8385, 0.6701, 0.5704], ["Si", 0.8327, 0.171, 0.5698], ["C", 0.1703, 0.6682, 0.5583], ["C", 0.333, 0.0045, 0.5559], ["C", 0.1644, 0.1651, 0.5555], ["C", 0.3337, 0.4994, 0.5568], ["C", 0.5025, 0.8364, 0.5571], ["C", 0.5013, 0.3366, 0.5558], ["C", 0.671, 0.6695, 0.5567], ["C", 0.8326, 0.003, 0.5567], ["C", 0.6642, 0.1662, 0.5564], ["C", 0.8341, 0.5, 0.5577], ["C", 0.0039, 0.8338, 0.5563], ["C", 0.0037, 0.3371, 0.5581], ["Si", 0.167, 0.6664, 0.5181], ["Si", 0.3329, 0.0006, 0.5169], ["Si", 0.166, 0.1663, 0.5169], ["Si", 0.333, 0.4999, 0.5176], ["Si", 0.5006, 0.8338, 0.5176], ["Si", 0.5005, 0.3341, 0.517], ["Si", 0.6676, 0.6672, 0.5175], ["Si", 0.8327, 0.0005, 0.5175], ["Si", 0.666, 0.1663, 0.5173], ["Si", 0.8335, 0.5001, 0.5179], ["Si", 0.0008, 0.8332, 0.5173], ["Si", 0.001, 0.3345, 0.5181], ["C", 0.1667, 0.5, 0.5045], ["C", 0.3333, 0.8333, 0.5045], ["C", 0.1667, 1.0, 0.5045], ["C", 0.3333, 0.3333, 0.5045], ["C", 0.5, 0.6667, 0.5045], ["C", 0.5, 0.1667, 0.5045], ["C", 0.6667, 0.5, 0.5045], ["C", 0.8333, 0.8333, 0.5045], ["C", 0.6667, 1.0, 0.5045], ["C", 0.8333, 0.3333, 0.5045], ["C", 0.0, 0.6667, 0.5045], ["C", 0.0, 0.1667, 0.5045], ["Si", 0.1667, 0.5, 0.4651], ["Si", 0.3333, 0.8333, 0.4651], ["Si", 0.1667, 1.0, 0.4651], ["Si", 0.3333, 0.3333, 0.4651], ["Si", 0.5, 0.6667, 0.4651], ["Si", 0.5, 0.1667, 0.4651], ["Si", 0.6667, 0.5, 0.4651], ["Si", 0.8333, 0.8333, 0.4651], ["Si", 0.6667, 1.0, 0.4651], ["Si", 0.8333, 0.3333, 0.4651], ["Si", 0.0, 0.6667, 0.4651], ["Si", 0.0, 0.1667, 0.4651], ["C", 0.1667, 0.6667, 0.452], ["C", 0.3333, 0.0, 0.452], ["C", 0.1667, 0.1667, 0.452], ["C", 0.3333, 0.5, 0.452], ["C", 0.5, 0.8333, 0.452], ["C", 0.5, 0.3333, 0.452], ["C", 0.6667, 0.6667, 0.452], ["C", 0.8333, 0.0, 0.452], ["C", 0.6667, 0.1667, 0.452], ["C", 0.8333, 0.5, 0.452], ["C", 0.0, 0.8333, 0.452], ["C", 0.0, 0.3333, 0.452], ["Si", 0.1667, 0.6667, 0.4127], ["Si", 0.3333, 0.0, 0.4127], ["Si", 0.1667, 0.1667, 0.4127], ["Si", 0.3333, 0.5, 0.4127], ["Si", 0.5, 0.8333, 0.4127], ["Si", 0.5, 0.3333, 0.4127], ["Si", 0.6667, 0.6667, 0.4127], ["Si", 0.8333, 0.0, 0.4127], ["Si", 0.6667, 0.1667, 0.4127], ["Si", 0.8333, 0.5, 0.4127], ["Si", 0.0, 0.8333, 0.4127], ["Si", 0.0, 0.3333, 0.4127], ["C", 1.0, 0.5, 0.3998], ["C", 0.1667, 0.8333, 0.3998], ["C", 0.0, 0.0, 0.3998], ["C", 0.1667, 0.3333, 0.3998], ["C", 0.3333, 0.6667, 0.3998], ["C", 0.3333, 0.1667, 0.3998], ["C", 0.5, 0.5, 0.3998], ["C", 0.6667, 0.8333, 0.3998], ["C", 0.5, 1.0, 0.3998], ["C", 0.6667, 0.3333, 0.3998], ["C", 0.8333, 0.6667, 0.3998], ["C", 0.8333, 0.1667, 0.3998], ["Si", 1.0, 0.5, 0.3604], ["Si", 0.1667, 0.8333, 0.3604], ["Si", 0.0, 0.0, 0.3604], ["Si", 0.1667, 0.3333, 0.3604], ["Si", 0.3333, 0.6667, 0.3604], ["Si", 0.3333, 0.1667, 0.3604], ["Si", 0.5, 0.5, 0.3604], ["Si", 0.6667, 0.8333, 0.3604], ["Si", 0.5, 1.0, 0.3604], ["Si", 0.6667, 0.3333, 0.3604], ["Si", 0.8333, 0.6667, 0.3604], ["Si", 0.8333, 0.1667, 0.3604], ["C", 0.1667, 0.6667, 0.3473], ["C", 0.3333, 0.0, 0.3473], ["C", 0.1667, 0.1667, 0.3473], ["C", 0.3333, 0.5, 0.3473], ["C", 0.5, 0.8333, 0.3473], ["C", 0.5, 0.3333, 0.3473], ["C", 0.6667, 0.6667, 0.3473], ["C", 0.8333, 0.0, 0.3473], ["C", 0.6667, 0.1667, 0.3473], ["C", 0.8333, 0.5, 0.3473], ["C", 0.0, 0.8333, 0.3473], ["C", 0.0, 0.3333, 0.3473], ["H", 0.1667, 0.6667, 0.325], ["H", 0.3333, 0.0, 0.325], ["H", 0.1667, 0.1667, 0.325], ["H", 0.3333, 0.5, 0.325], ["H", 0.5, 0.8333, 0.325], ["H", 0.5, 0.3333, 0.325], ["H", 0.6667, 0.6667, 0.325], ["H", 0.8333, 0.0, 0.325], ["H", 0.6667, 0.1667, 0.325], ["H", 0.8333, 0.5, 0.325], ["H", 0.0, 0.8333, 0.325], ["H", 0.0, 0.3333, 0.325], ["Si", 0.001, 0.5065, 0.9993], ["Si", 0.1659, 0.8297, 0.0001], ["Si", 0.9979, 0.998, 0.0021], ["Si", 0.1626, 0.3318, 0.9989], ["Si", 0.3363, 0.6649, 0.0011], ["Si", 0.3332, 0.1691, 0.9994], ["Si", 0.4972, 0.5032, 0.0013], ["Si", 0.6683, 0.8413, 0.9999], ["Si", 0.4902, 0.9964, 0.9971], ["Si", 0.6614, 0.3361, 0.9979], ["Si", 0.832, 0.6722, 0.0014], ["Si", 0.8301, 0.1663, 0.9988], ["C", 0.1693, 0.6669, 0.0133], ["C", 0.3288, 0.9999, 0.0124], ["C", 0.1649, 0.1671, 0.0124], ["C", 0.3287, 0.4963, 0.0139], ["C", 0.4997, 0.8361, 0.0127], ["C", 0.4984, 0.3362, 0.013], ["C", 0.6648, 0.6711, 0.0133], ["C", 0.8337, 0.0038, 0.0139], ["C", 0.6615, 0.1667, 0.0106], ["C", 0.8308, 0.5019, 0.0118], ["C", 0.0015, 0.833, 0.0142], ["C", 0.9968, 0.3357, 0.0114], ["Si", 0.1673, 0.6667, 0.0524], ["Si", 0.3326, 0.9998, 0.0519], ["Si", 0.1668, 0.1671, 0.0521], ["Si", 0.3321, 0.4988, 0.0527], ["Si", 0.5002, 0.8345, 0.052], ["Si", 0.4999, 0.3337, 0.0522], ["Si", 0.6663, 0.6677, 0.0525], ["Si", 0.833, 0.0008, 0.0526], ["Si", 0.6653, 0.1664, 0.0511], ["Si", 0.8325, 0.4998, 0.0518], ["Si", 0.0008, 0.8333, 0.0529], ["Si", 0.9994, 0.3338, 0.0516], ["C", 0.1667, 0.5, 0.0653], ["C", 0.3333, 0.8333, 0.0653], ["C", 0.1667, 1.0, 0.0653], ["C", 0.3333, 0.3333, 0.0653], ["C", 0.5, 0.6667, 0.0653], ["C", 0.5, 0.1667, 0.0653], ["C", 0.6667, 0.5, 0.0653], ["C", 0.8333, 0.8333, 0.0653], ["C", 0.6667, 1.0, 0.0653], ["C", 0.8333, 0.3333, 0.0653], ["C", 0.0, 0.6667, 0.0653], ["C", 0.0, 0.1667, 0.0653], ["Si", 0.1667, 0.5, 0.1047], ["Si", 0.3333, 0.8333, 0.1047], ["Si", 0.1667, 1.0, 0.1047], ["Si", 0.3333, 0.3333, 0.1047], ["Si", 0.5, 0.6667, 0.1047], ["Si", 0.5, 0.1667, 0.1047], ["Si", 0.6667, 0.5, 0.1047], ["Si", 0.8333, 0.8333, 0.1047], ["Si", 0.6667, 1.0, 0.1047], ["Si", 0.8333, 0.3333, 0.1047], ["Si", 0.0, 0.6667, 0.1047], ["Si", 0.0, 0.1667, 0.1047], ["C", 0.1667, 0.6667, 0.1178], ["C", 0.3333, 0.0, 0.1178], ["C", 0.1667, 0.1667, 0.1178], ["C", 0.3333, 0.5, 0.1178], ["C", 0.5, 0.8333, 0.1178], ["C", 0.5, 0.3333, 0.1178], ["C", 0.6667, 0.6667, 0.1178], ["C", 0.8333, 0.0, 0.1178], ["C", 0.6667, 0.1667, 0.1178], ["C", 0.8333, 0.5, 0.1178], ["C", 0.0, 0.8333, 0.1178], ["C", 0.0, 0.3333, 0.1178], ["Si", 0.1667, 0.6667, 0.1571], ["Si", 0.3333, 0.0, 0.1571], ["Si", 0.1667, 0.1667, 0.1571], ["Si", 0.3333, 0.5, 0.1571], ["Si", 0.5, 0.8333, 0.1571], ["Si", 0.5, 0.3333, 0.1571], ["Si", 0.6667, 0.6667, 0.1571], ["Si", 0.8333, 0.0, 0.1571], ["Si", 0.6667, 0.1667, 0.1571], ["Si", 0.8333, 0.5, 0.1571], ["Si", 0.0, 0.8333, 0.1571], ["Si", 0.0, 0.3333, 0.1571], ["C", 1.0, 0.5, 0.17], ["C", 0.1667, 0.8333, 0.17], ["C", 0.0, 0.0, 0.17], ["C", 0.1667, 0.3333, 0.17], ["C", 0.3333, 0.6667, 0.17], ["C", 0.3333, 0.1667, 0.17], ["C", 0.5, 0.5, 0.17], ["C", 0.6667, 0.8333, 0.17], ["C", 0.5, 1.0, 0.17], ["C", 0.6667, 0.3333, 0.17], ["C", 0.8333, 0.6667, 0.17], ["C", 0.8333, 0.1667, 0.17], ["Si", 1.0, 0.5, 0.2094], ["Si", 0.1667, 0.8333, 0.2094], ["Si", 0.0, 0.0, 0.2094], ["Si", 0.1667, 0.3333, 0.2094], ["Si", 0.3333, 0.6667, 0.2094], ["Si", 0.3333, 0.1667, 0.2094], ["Si", 0.5, 0.5, 0.2094], ["Si", 0.6667, 0.8333, 0.2094], ["Si", 0.5, 1.0, 0.2094], ["Si", 0.6667, 0.3333, 0.2094], ["Si", 0.8333, 0.6667, 0.2094], ["Si", 0.8333, 0.1667, 0.2094], ["C", 0.1667, 0.6667, 0.2225], ["C", 0.3333, 0.0, 0.2225], ["C", 0.1667, 0.1667, 0.2225], ["C", 0.3333, 0.5, 0.2225], ["C", 0.5, 0.8333, 0.2225], ["C", 0.5, 0.3333, 0.2225], ["C", 0.6667, 0.6667, 0.2225], ["C", 0.8333, 0.0, 0.2225], ["C", 0.6667, 0.1667, 0.2225], ["C", 0.8333, 0.5, 0.2225], ["C", 0.0, 0.8333, 0.2225], ["C", 0.0, 0.3333, 0.2225], ["H", 0.1667, 0.6667, 0.2448], ["H", 0.3333, 0.0, 0.2448], ["H", 0.1667, 0.1667, 0.2448], ["H", 0.3333, 0.5, 0.2448], ["H", 0.5, 0.8333, 0.2448], ["H", 0.5, 0.3333, 0.2448], ["H", 0.6667, 0.6667, 0.2448], ["H", 0.8333, 0.0, 0.2448], ["H", 0.6667, 0.1667, 0.2448], ["H", 0.8333, 0.5, 0.2448], ["H", 0.0, 0.8333, 0.2448], ["H", 0.0, 0.3333, 0.2448], ["O", 0.6709, 0.0059, 0.9129], ["O", 0.8123, 0.4865, 0.6433], ["O", 0.5832, 0.4524, 0.9069], ["Ti", 0.3121, 0.751, 0.7763], ["B", 0.2021, 0.2543, 0.7002], ["Ti", 0.49, 0.2969, 0.9391], ["O", 0.0522, 0.1434, 0.8342], ["O", 0.4514, 0.8661, 0.692], ["Ti", 0.1728, 0.003, 0.6665], ["O", 0.9949, 0.5119, 0.6062], ["O", 0.8503, 0.4329, 0.7642], ["O", 0.817, 0.6446, 0.8891], ["B", 0.9643, 0.1824, 0.7158], ["B", 0.7072, 0.5067, 0.8898], ["O", 0.3756, 0.4009, 0.743], ["O", 0.0107, 0.5376, 0.9656], ["O", 0.4618, 0.9995, 0.6029], ["Ti", 0.8561, 0.8665, 0.6294], ["O", 0.6886, 0.5116, 0.7534], ["O", 0.346, 0.1792, 0.9657], ["O", 0.1806, 0.2727, 0.8824], ["O", 0.3952, 0.5566, 0.8763], ["O", 0.503, 0.5088, 0.603], ["O", 0.4652, 0.1438, 0.9199], ["B", 0.3092, 0.505, 0.6777], ["O", 0.1862, 0.1578, 0.6416], ["O", 0.2042, 0.2699, 0.7924], ["B", 0.0525, 0.6662, 0.9518], ["B", 0.8997, 0.1292, 0.6644], ["B", 0.9803, 0.6203, 0.6925], ["O", 0.648, 0.3184, 0.6032], ["O", 0.9822, 0.986, 0.6018], ["O", 0.1917, 0.8391, 0.7754], ["Ti", 0.1481, 0.3063, 0.9268], ["O", 0.154, 0.3224, 0.9649], ["O", 0.8281, 0.1524, 0.9646], ["B", 0.6129, 0.8389, 0.7673], ["Ti", 0.5119, 0.2227, 0.6333], ["B", 0.2242, 0.2169, 0.6169], ["O", 0.2538, 0.5726, 0.6924], ["O", 0.4815, 0.6486, 0.9279], ["O", 0.977, 0.9726, 0.968], ["Ti", 0.0001, 0.112, 0.8748], ["Ti", 0.2484, 0.7419, 0.6988], ["B", 0.5766, 0.2841, 0.8657], ["O", 0.0041, 0.6696, 0.9266], ["O", 0.9988, 0.8416, 0.6485], ["O", 0.3387, 0.0239, 0.6402], ["O", 0.8415, 0.7052, 0.9676], ["O", 0.9878, 0.9436, 0.8778], ["O", 0.3011, 0.5732, 0.7696], ["O", 0.9203, 0.2606, 0.6555], ["O", 0.6455, 0.1871, 0.6474], ["Ti", 0.6744, 0.5417, 0.6716], ["Ti", 0.8183, 0.3058, 0.6312], ["O", 0.5138, 0.8668, 0.8546], ["O", 0.06, 0.6465, 0.7159], ["Ti", 0.3877, 0.3861, 0.8855], ["O", 0.6729, 0.822, 0.6043], ["O", 0.3938, 0.5684, 0.6545], ["O", 0.1711, 0.9373, 0.9163], ["O", 0.84, 0.5894, 0.6918], ["Ti", 0.7935, 0.012, 0.939], ["Ti", 0.3462, 0.6438, 0.905], ["O", 0.5774, 0.156, 0.8641], ["B", 0.481, 0.9001, 0.7191], ["Ti", 0.9711, 0.6414, 0.6329], ["Ti", 0.6427, 0.0375, 0.8761], ["B", 0.3297, 0.951, 0.6164], ["O", 0.3321, 0.195, 0.602], ["O", 0.9688, 0.1414, 0.9163], ["O", 0.7428, 0.9652, 0.7625], ["O", 0.5092, 0.8481, 0.7822], ["O", 0.3723, 0.6741, 0.604], ["O", 0.4551, 0.9755, 0.9642], ["Ti", 0.3337, 0.9529, 0.9315], ["Ti", 0.5568, 0.5487, 0.7384], ["O", 0.5908, 0.7168, 0.7543], ["O", 0.1782, 0.3031, 0.6037], ["O", 0.1904, 0.1239, 0.6959], ["O", 0.283, 0.368, 0.6836], ["O", 0.3099, 0.7535, 0.8199], ["O", 0.453, 0.2934, 0.8621], ["B", 0.0626, 0.7168, 0.775], ["O", 0.1537, 0.8018, 0.9653], ["O", 0.6894, 0.6862, 0.6471], ["O", 0.6834, 0.8607, 0.9659], ["O", 0.1125, 0.2663, 0.7218], ["O", 0.8646, 0.6912, 0.604], ["O", 0.6098, 0.0119, 0.7281], ["O", 0.3578, 0.8132, 0.7358], ["O", 0.3571, 0.6525, 0.9674], ["B", 0.9853, 0.4587, 0.7709], ["O", 0.1981, 0.8492, 0.6044], ["O", 0.5805, 0.5615, 0.7005], ["O", 0.4921, 0.5213, 0.967], ["O", 0.8507, 0.0093, 0.6478], ["O", 0.8261, 0.1915, 0.603], ["B", 0.4469, 0.6103, 0.9548], ["O", 0.6423, 0.3444, 0.9642], ["Ti", 0.9745, 0.8055, 0.9053], ["B", 0.4129, 0.8106, 0.8367], ["B", 0.8881, 0.8379, 0.956], ["O", 0.332, 0.325, 0.9234], ["O", 0.8623, 0.1669, 0.7337], ["B", 0.7359, 0.0473, 0.7416], ["O", 0.0322, 0.3646, 0.7677], ["O", 0.8199, 0.0984, 0.865], ["O", 0.7062, 0.408, 0.871], ["O", 0.2199, 0.8938, 0.6857], ["O", 0.058, 0.6373, 0.6671], ["O", 0.5321, 0.3607, 0.656], ["O", 0.9257, 0.6874, 0.7686], ["B", 0.1273, 0.2059, 0.8134], ["B", 0.8217, 0.5453, 0.7623], ["O", 0.0825, 0.5977, 0.7808], ["Ti", 0.2146, 0.3877, 0.7612], ["Ti", 0.508, 0.6487, 0.6253], ["O", 0.3494, 0.8192, 0.9093], ["O", 0.1808, 0.4853, 0.9166], ["O", 0.8592, 0.8515, 0.9286], ["O", 0.9289, 0.1104, 0.691]]}, "structure_after_r2scan": {"lattice_angstrom": [[9.228, 5.328, 0.0], [-9.228, 5.328, 0.0], [0.0, 0.0, 48.095]], "sites_fractional": [["Si", 0.0005, 0.5008, 0.5716], ["Si", 0.1712, 0.8356, 0.5694], ["Si", 0.9971, 0.9969, 0.5687], ["Si", 0.1689, 0.3283, 0.5703], ["Si", 0.3394, 0.666, 0.571], ["Si", 0.3325, 0.1713, 0.5677], ["Si", 0.5022, 0.5009, 0.569], ["Si", 0.6687, 0.8333, 0.5703], ["Si", 0.4956, 0.9997, 0.569], ["Si", 0.6633, 0.3305, 0.5694], ["Si", 0.8377, 0.6685, 0.5704], ["Si", 0.8319, 0.1685, 0.5698], ["C", 0.1695, 0.6663, 0.5584], ["C", 0.3326, 0.0029, 0.5559], ["C", 0.1639, 0.1635, 0.5557], ["C", 0.3332, 0.4981, 0.557], ["C", 0.5017, 0.8349, 0.5574], ["C", 0.501, 0.3348, 0.556], ["C", 0.6702, 0.6678, 0.5568], ["C", 0.8319, 0.0011, 0.5569], ["C", 0.6639, 0.1648, 0.5565], ["C", 0.8334, 0.4988, 0.5578], ["C", 0.0033, 0.8326, 0.5565], ["C", 0.0032, 0.3352, 0.5582], ["Si", 0.167, 0.666, 0.5181], ["Si", 0.3328, 0.0005, 0.517], ["Si", 0.1658, 0.1659, 0.517], ["Si", 0.3329, 0.4996, 0.5177], ["Si", 0.5006, 0.8337, 0.5178], ["Si", 0.5004, 0.3339, 0.517], ["Si", 0.6676, 0.6669, 0.5176], ["Si", 0.8325, 0.0001, 0.5176], ["Si", 0.6658, 0.1659, 0.5174], ["Si", 0.8333, 0.4998, 0.5179], ["Si", 0.0008, 0.8331, 0.5174], ["Si", 0.001, 0.3341, 0.5181], ["C", 0.1667, 0.5, 0.5045], ["C", 0.3333, 0.8333, 0.5045], ["C", 0.1667, 1.0, 0.5045], ["C", 0.3333, 0.3333, 0.5045], ["C", 0.5, 0.6667, 0.5045], ["C", 0.5, 0.1667, 0.5045], ["C", 0.6667, 0.5, 0.5045], ["C", 0.8333, 0.8333, 0.5045], ["C", 0.6667, 1.0, 0.5045], ["C", 0.8333, 0.3333, 0.5045], ["C", 0.0, 0.6667, 0.5045], ["C", 0.0, 0.1667, 0.5045], ["Si", 0.1667, 0.5, 0.4651], ["Si", 0.3333, 0.8333, 0.4651], ["Si", 0.1667, 1.0, 0.4651], ["Si", 0.3333, 0.3333, 0.4651], ["Si", 0.5, 0.6667, 0.4651], ["Si", 0.5, 0.1667, 0.4651], ["Si", 0.6667, 0.5, 0.4651], ["Si", 0.8333, 0.8333, 0.4651], ["Si", 0.6667, 1.0, 0.4651], ["Si", 0.8333, 0.3333, 0.4651], ["Si", 0.0, 0.6667, 0.4651], ["Si", 0.0, 0.1667, 0.4651], ["C", 0.1667, 0.6667, 0.452], ["C", 0.3333, 0.0, 0.452], ["C", 0.1667, 0.1667, 0.452], ["C", 0.3333, 0.5, 0.452], ["C", 0.5, 0.8333, 0.452], ["C", 0.5, 0.3333, 0.452], ["C", 0.6667, 0.6667, 0.452], ["C", 0.8333, 0.0, 0.452], ["C", 0.6667, 0.1667, 0.452], ["C", 0.8333, 0.5, 0.452], ["C", 0.0, 0.8333, 0.452], ["C", 0.0, 0.3333, 0.452], ["Si", 0.1667, 0.6667, 0.4127], ["Si", 0.3333, 0.0, 0.4127], ["Si", 0.1667, 0.1667, 0.4127], ["Si", 0.3333, 0.5, 0.4127], ["Si", 0.5, 0.8333, 0.4127], ["Si", 0.5, 0.3333, 0.4127], ["Si", 0.6667, 0.6667, 0.4127], ["Si", 0.8333, 0.0, 0.4127], ["Si", 0.6667, 0.1667, 0.4127], ["Si", 0.8333, 0.5, 0.4127], ["Si", 0.0, 0.8333, 0.4127], ["Si", 0.0, 0.3333, 0.4127], ["C", 1.0, 0.5, 0.3998], ["C", 0.1667, 0.8333, 0.3998], ["C", 0.0, 0.0, 0.3998], ["C", 0.1667, 0.3333, 0.3998], ["C", 0.3333, 0.6667, 0.3998], ["C", 0.3333, 0.1667, 0.3998], ["C", 0.5, 0.5, 0.3998], ["C", 0.6667, 0.8333, 0.3998], ["C", 0.5, 1.0, 0.3998], ["C", 0.6667, 0.3333, 0.3998], ["C", 0.8333, 0.6667, 0.3998], ["C", 0.8333, 0.1667, 0.3998], ["Si", 1.0, 0.5, 0.3604], ["Si", 0.1667, 0.8333, 0.3604], ["Si", 0.0, 0.0, 0.3604], ["Si", 0.1667, 0.3333, 0.3604], ["Si", 0.3333, 0.6667, 0.3604], ["Si", 0.3333, 0.1667, 0.3604], ["Si", 0.5, 0.5, 0.3604], ["Si", 0.6667, 0.8333, 0.3604], ["Si", 0.5, 1.0, 0.3604], ["Si", 0.6667, 0.3333, 0.3604], ["Si", 0.8333, 0.6667, 0.3604], ["Si", 0.8333, 0.1667, 0.3604], ["C", 0.1667, 0.6667, 0.3473], ["C", 0.3333, 0.0, 0.3473], ["C", 0.1667, 0.1667, 0.3473], ["C", 0.3333, 0.5, 0.3473], ["C", 0.5, 0.8333, 0.3473], ["C", 0.5, 0.3333, 0.3473], ["C", 0.6667, 0.6667, 0.3473], ["C", 0.8333, 0.0, 0.3473], ["C", 0.6667, 0.1667, 0.3473], ["C", 0.8333, 0.5, 0.3473], ["C", 0.0, 0.8333, 0.3473], ["C", 0.0, 0.3333, 0.3473], ["H", 0.1667, 0.6667, 0.325], ["H", 0.3333, 0.0, 0.325], ["H", 0.1667, 0.1667, 0.325], ["H", 0.3333, 0.5, 0.325], ["H", 0.5, 0.8333, 0.325], ["H", 0.5, 0.3333, 0.325], ["H", 0.6667, 0.6667, 0.325], ["H", 0.8333, 0.0, 0.325], ["H", 0.6667, 0.1667, 0.325], ["H", 0.8333, 0.5, 0.325], ["H", 0.0, 0.8333, 0.325], ["H", 0.0, 0.3333, 0.325], ["Si", 0.0019, 0.5044, 0.9998], ["Si", 0.1664, 0.8279, 0.0004], ["Si", 0.998, 0.9961, 0.0021], ["Si", 0.1637, 0.3302, 0.9989], ["Si", 0.3372, 0.6631, 0.0011], ["Si", 0.3342, 0.1674, 0.9997], ["Si", 0.4981, 0.5014, 0.0016], ["Si", 0.6692, 0.8386, 1.0], ["Si", 0.4908, 0.994, 0.9975], ["Si", 0.6631, 0.3345, 0.9985], ["Si", 0.833, 0.6698, 0.0017], ["Si", 0.831, 0.1642, 0.9989], ["C", 0.1704, 0.6653, 0.0135], ["C", 0.3297, 0.9983, 0.0125], ["C", 0.1655, 0.1652, 0.0123], ["C", 0.3292, 0.4946, 0.014], ["C", 0.5006, 0.8342, 0.0127], ["C", 0.4993, 0.3347, 0.0132], ["C", 0.6659, 0.6689, 0.0134], ["C", 0.8342, 0.002, 0.0139], ["C", 0.6626, 0.1647, 0.0106], ["C", 0.8321, 0.5003, 0.0122], ["C", 0.0023, 0.8318, 0.0142], ["C", 0.9977, 0.3337, 0.0114], ["Si", 0.1677, 0.6665, 0.0525], ["Si", 0.3325, 0.9994, 0.0519], ["Si", 0.1667, 0.1666, 0.0521], ["Si", 0.3319, 0.4984, 0.0526], ["Si", 0.5004, 0.834, 0.052], ["Si", 0.4999, 0.3335, 0.0523], ["Si", 0.6664, 0.6673, 0.0525], ["Si", 0.833, 0.0004, 0.0526], ["Si", 0.6655, 0.1659, 0.0512], ["Si", 0.8326, 0.4995, 0.052], ["Si", 0.001, 0.8332, 0.0529], ["Si", 0.9995, 0.3334, 0.0516], ["C", 0.1667, 0.5, 0.0653], ["C", 0.3333, 0.8333, 0.0653], ["C", 0.1667, 1.0, 0.0653], ["C", 0.3333, 0.3333, 0.0653], ["C", 0.5, 0.6667, 0.0653], ["C", 0.5, 0.1667, 0.0653], ["C", 0.6667, 0.5, 0.0653], ["C", 0.8333, 0.8333, 0.0653], ["C", 0.6667, 1.0, 0.0653], ["C", 0.8333, 0.3333, 0.0653], ["C", 0.0, 0.6667, 0.0653], ["C", 0.0, 0.1667, 0.0653], ["Si", 0.1667, 0.5, 0.1047], ["Si", 0.3333, 0.8333, 0.1047], ["Si", 0.1667, 1.0, 0.1047], ["Si", 0.3333, 0.3333, 0.1047], ["Si", 0.5, 0.6667, 0.1047], ["Si", 0.5, 0.1667, 0.1047], ["Si", 0.6667, 0.5, 0.1047], ["Si", 0.8333, 0.8333, 0.1047], ["Si", 0.6667, 1.0, 0.1047], ["Si", 0.8333, 0.3333, 0.1047], ["Si", 0.0, 0.6667, 0.1047], ["Si", 0.0, 0.1667, 0.1047], ["C", 0.1667, 0.6667, 0.1178], ["C", 0.3333, 0.0, 0.1178], ["C", 0.1667, 0.1667, 0.1178], ["C", 0.3333, 0.5, 0.1178], ["C", 0.5, 0.8333, 0.1178], ["C", 0.5, 0.3333, 0.1178], ["C", 0.6667, 0.6667, 0.1178], ["C", 0.8333, 0.0, 0.1178], ["C", 0.6667, 0.1667, 0.1178], ["C", 0.8333, 0.5, 0.1178], ["C", 0.0, 0.8333, 0.1178], ["C", 0.0, 0.3333, 0.1178], ["Si", 0.1667, 0.6667, 0.1571], ["Si", 0.3333, 0.0, 0.1571], ["Si", 0.1667, 0.1667, 0.1571], ["Si", 0.3333, 0.5, 0.1571], ["Si", 0.5, 0.8333, 0.1571], ["Si", 0.5, 0.3333, 0.1571], ["Si", 0.6667, 0.6667, 0.1571], ["Si", 0.8333, 0.0, 0.1571], ["Si", 0.6667, 0.1667, 0.1571], ["Si", 0.8333, 0.5, 0.1571], ["Si", 0.0, 0.8333, 0.1571], ["Si", 0.0, 0.3333, 0.1571], ["C", 1.0, 0.5, 0.17], ["C", 0.1667, 0.8333, 0.17], ["C", 0.0, 0.0, 0.17], ["C", 0.1667, 0.3333, 0.17], ["C", 0.3333, 0.6667, 0.17], ["C", 0.3333, 0.1667, 0.17], ["C", 0.5, 0.5, 0.17], ["C", 0.6667, 0.8333, 0.17], ["C", 0.5, 1.0, 0.17], ["C", 0.6667, 0.3333, 0.17], ["C", 0.8333, 0.6667, 0.17], ["C", 0.8333, 0.1667, 0.17], ["Si", 1.0, 0.5, 0.2094], ["Si", 0.1667, 0.8333, 0.2094], ["Si", 0.0, 0.0, 0.2094], ["Si", 0.1667, 0.3333, 0.2094], ["Si", 0.3333, 0.6667, 0.2094], ["Si", 0.3333, 0.1667, 0.2094], ["Si", 0.5, 0.5, 0.2094], ["Si", 0.6667, 0.8333, 0.2094], ["Si", 0.5, 1.0, 0.2094], ["Si", 0.6667, 0.3333, 0.2094], ["Si", 0.8333, 0.6667, 0.2094], ["Si", 0.8333, 0.1667, 0.2094], ["C", 0.1667, 0.6667, 0.2225], ["C", 0.3333, 0.0, 0.2225], ["C", 0.1667, 0.1667, 0.2225], ["C", 0.3333, 0.5, 0.2225], ["C", 0.5, 0.8333, 0.2225], ["C", 0.5, 0.3333, 0.2225], ["C", 0.6667, 0.6667, 0.2225], ["C", 0.8333, 0.0, 0.2225], ["C", 0.6667, 0.1667, 0.2225], ["C", 0.8333, 0.5, 0.2225], ["C", 0.0, 0.8333, 0.2225], ["C", 0.0, 0.3333, 0.2225], ["H", 0.1667, 0.6667, 0.2448], ["H", 0.3333, 0.0, 0.2448], ["H", 0.1667, 0.1667, 0.2448], ["H", 0.3333, 0.5, 0.2448], ["H", 0.5, 0.8333, 0.2448], ["H", 0.5, 0.3333, 0.2448], ["H", 0.6667, 0.6667, 0.2448], ["H", 0.8333, 0.0, 0.2448], ["H", 0.6667, 0.1667, 0.2448], ["H", 0.8333, 0.5, 0.2448], ["H", 0.0, 0.8333, 0.2448], ["H", 0.0, 0.3333, 0.2448], ["O", 0.6755, 0.9938, 0.913], ["O", 0.8112, 0.4827, 0.6437], ["O", 0.5905, 0.4483, 0.908], ["Ti", 0.3074, 0.7323, 0.7738], ["B", 0.1867, 0.2431, 0.7005], ["Ti", 0.4951, 0.2915, 0.94], ["O", 0.0685, 0.144, 0.8346], ["O", 0.4438, 0.8596, 0.6925], ["Ti", 0.1666, 0.9987, 0.6661], ["O", 0.9914, 0.5069, 0.6063], ["O", 0.8458, 0.3985, 0.7682], ["O", 0.8231, 0.6344, 0.8893], ["B", 0.9489, 0.1785, 0.7169], ["B", 0.715, 0.4958, 0.8913], ["O", 0.3687, 0.3678, 0.744], ["O", 0.0127, 0.5346, 0.9661], ["O", 0.4611, 0.9984, 0.6032], ["Ti", 0.8528, 0.8633, 0.6291], ["O", 0.6825, 0.4708, 0.7538], ["O", 0.3493, 0.1776, 0.966], ["O", 0.1892, 0.2652, 0.8836], ["O", 0.4048, 0.547, 0.8764], ["O", 0.5034, 0.505, 0.6031], ["O", 0.4718, 0.1392, 0.9206], ["B", 0.3041, 0.4949, 0.6773], ["O", 0.1864, 0.1562, 0.6418], ["O", 0.2302, 0.2799, 0.7944], ["B", 0.057, 0.6629, 0.9522], ["B", 0.895, 0.1262, 0.6647], ["B", 0.9758, 0.6139, 0.6926], ["O", 0.6488, 0.3161, 0.6034], ["O", 0.9812, 0.9839, 0.6021], ["O", 0.1794, 0.8103, 0.7776], ["Ti", 0.1547, 0.3028, 0.9267], ["O", 0.1569, 0.32, 0.9648], ["O", 0.8302, 0.1475, 0.9647], ["B", 0.6051, 0.808, 0.7623], ["Ti", 0.5107, 0.2171, 0.633], ["B", 0.2249, 0.2153, 0.617], ["O", 0.2499, 0.5677, 0.6905], ["O", 0.4846, 0.6449, 0.928], ["O", 0.975, 0.9685, 0.968], ["Ti", 0.0101, 0.1057, 0.8752], ["Ti", 0.239, 0.7343, 0.6966], ["B", 0.586, 0.2689, 0.8683], ["O", 0.0115, 0.6641, 0.9265], ["O", 0.9966, 0.8386, 0.6483], ["O", 0.3359, 0.0185, 0.6405], ["O", 0.8452, 0.7008, 0.9678], ["O", 0.999, 0.9378, 0.8778], ["O", 0.2887, 0.557, 0.7618], ["O", 0.9209, 0.258, 0.655], ["O", 0.646, 0.1841, 0.6475], ["Ti", 0.6714, 0.5354, 0.6714], ["Ti", 0.8177, 0.3014, 0.6306], ["O", 0.5221, 0.8482, 0.854], ["O", 0.0559, 0.6362, 0.7159], ["Ti", 0.3978, 0.378, 0.8862], ["O", 0.6716, 0.818, 0.6046], ["O", 0.3931, 0.5536, 0.6544], ["O", 0.1777, 0.9306, 0.9167], ["O", 0.8359, 0.5835, 0.6921], ["Ti", 0.801, 0.0075, 0.9397], ["Ti", 0.3525, 0.6368, 0.904], ["O", 0.5839, 0.1394, 0.8658], ["B", 0.4658, 0.9004, 0.7194], ["Ti", 0.9674, 0.6366, 0.6324], ["Ti", 0.65, 0.0202, 0.8762], ["B", 0.3279, 0.9486, 0.6164], ["O", 0.3314, 0.1914, 0.6023], ["O", 0.9764, 0.1359, 0.9166], ["O", 0.7255, 0.9284, 0.7518], ["O", 0.5068, 0.8266, 0.7773], ["O", 0.3699, 0.6698, 0.6045], ["O", 0.4563, 0.9702, 0.9645], ["Ti", 0.3412, 0.9465, 0.9312], ["Ti", 0.5528, 0.5128, 0.7388], ["O", 0.588, 0.6758, 0.7566], ["O", 0.1792, 0.3016, 0.6039], ["O", 0.1682, 0.1105, 0.6962], ["O", 0.2735, 0.3583, 0.6849], ["O", 0.3269, 0.7326, 0.8175], ["O", 0.4661, 0.2837, 0.8638], ["B", 0.0527, 0.6847, 0.7774], ["O", 0.1547, 0.7985, 0.9656], ["O", 0.6871, 0.6828, 0.6478], ["O", 0.6867, 0.8555, 0.9659], ["O", 0.099, 0.2583, 0.7227], ["O", 0.8615, 0.6875, 0.6043], ["O", 0.5888, 0.0193, 0.7291], ["O", 0.3425, 0.8097, 0.7353], ["O", 0.3597, 0.6506, 0.9674], ["B", 0.982, 0.4275, 0.7751], ["O", 0.1969, 0.8465, 0.6044], ["O", 0.5727, 0.5406, 0.7012], ["O", 0.4939, 0.5191, 0.9674], ["O", 0.8503, 0.0047, 0.6487], ["O", 0.8237, 0.1848, 0.6031], ["B", 0.4489, 0.6076, 0.9549], ["O", 0.6467, 0.3426, 0.9648], ["Ti", 0.9814, 0.7975, 0.9049], ["B", 0.4266, 0.7918, 0.835], ["B", 0.8917, 0.8322, 0.9559], ["O", 0.3394, 0.3228, 0.9241], ["O", 0.8458, 0.1644, 0.7345], ["B", 0.7168, 0.037, 0.7386], ["O", 0.0289, 0.3324, 0.7736], ["O", 0.8286, 0.0875, 0.8653], ["O", 0.716, 0.3892, 0.8751], ["O", 0.2153, 0.8928, 0.6862], ["O", 0.0559, 0.6364, 0.6673], ["O", 0.5298, 0.3543, 0.6556], ["O", 0.9145, 0.6508, 0.7709], ["B", 0.1473, 0.2122, 0.8146], ["B", 0.8142, 0.5081, 0.7643], ["O", 0.0789, 0.5699, 0.7835], ["Ti", 0.21, 0.3682, 0.7602], ["Ti", 0.505, 0.6425, 0.6252], ["O", 0.358, 0.8138, 0.9087], ["O", 0.1867, 0.4816, 0.916], ["O", 0.867, 0.8449, 0.9283], ["O", 0.9123, 0.1083, 0.6921]]}, "definitions": "The barrier for holes is the channel's valence edge less the insulator's, and that for electrons is the insulator's conduction edge less the channel's. By our own rule, the glass's valence edge passes over one filled level for every 20 anions, which in oxides usually puts it 0.2 to 0.7 eV under the highest, and with nitrogen can put it further. Its conduction edge passes over up to as many empty levels that are spread over fewer than ten atoms.", "run_times": ["r²SCAN and HSE06 on the channel's crystal (8 atoms): 8 s on 16 vCPUs (Intel Xeon).", "melt, quench and vibrations of the glass with PET-MAD, 6 runs (110 atoms): 1,914 to 2,860 s each on 4 vCPUs (AMD EPYC).", "r²SCAN relaxation of the glass in the DFT code, 6 runs (110 atoms): 242 to 987 s each on 16 vCPUs (AMD EPYC, Intel Xeon).", "levels of the glass in the DFT code, once with HSE06 and twice with dielectric-dependent PBE0, 6 runs (110 atoms): 272 to 730 s each on 16 vCPUs (AMD EPYC, Intel Xeon).", "melt and quench of the insulator on the channel with PET-MAD, 10 runs (290 atoms): 755 to 3,116 s each on 16 vCPUs (AMD EPYC, Intel Xeon).", "r²SCAN relaxation of the stack in the DFT code, 10 runs (386 atoms): 198 to 792 s each on 16 vCPUs (Intel Xeon)."]}